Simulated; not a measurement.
{"formula": "C11H10N2O", "space_group": "Cc", "property": "spin–orbit splittings at the band edges", "method": {"name": "r²SCAN with spin–orbit coupling", "program": "dft", "known_error": "In our tests on 11 semiconductors with no atom heavier than tellurium, r²SCAN's split-off energies were typically 5% under the measured ones (in Carrier and Wei, arXiv:cond-mat/0403409), while its gaps are usually too narrow, and its spin splittings have had only one test against measurement (Sakano et al., arXiv:1205.3005)."}, "notes": ["The bands, and so the gap, were made self-consistent with spin–orbit coupling, with no atom moved.", "Coordinates of k are in the reciprocal axes of the conventional cell.", "The remaining notes are on the crystal's structure and ground state.", "In a crystal of molecules, the gap in r²SCAN+rVV10 was typically 35 to 45% narrower than by G₀W₀ in our tests."], "values": {"r²SCAN_gap_without_the_coupling_eV": 3.67, "r²SCAN_gap_with_the_coupling_eV": 3.67, "valence_top_at": "zone-boundary point k = (0.5, 0.5, −0.5)", "conduction_bottom_at": "Γ", "valence_spin_splitting_meV": 0, "valence_spin_splitting_coefficient_α_eV_Å": "under 0.05", "conduction_spin_splitting_meV": 0, "conduction_spin_splitting_coefficient_α_eV_Å": "under 0.05"}, "structure": {"cell": {"a": 17.112, "b": 6.911, "c": 7.195, "beta": 102.97}, "sites": [["C", "4a", 0, 0.0307, 0], ["C", "4a", 0.0325, 0.3699, 0.4836], ["C", "4a", 0.0721, 0.0357, 0.4668], ["C", "4a", 0.0884, 0.2329, 0.4591], ["C", "4a", 0.1425, 0.0758, 0.9399], ["C", "4a", 0.169, 0.2599, 0.4158], ["C", "4a", 0.2392, 0.336, 0.5709], ["C", "4a", 0.3089, 0.215, 0.5412], ["C", "4a", 0.3176, 0.1794, 0.344], ["C", "4a", 0.4437, 0.3941, 0.025], ["C", "4a", 0.4602, 0.1965, 0.0181], ["H", "4a", 0.0459, 0.5228, 0.477], ["H", "4a", 0.1637, 0.3417, 0.2832], ["H", "4a", 0.2287, 0.3093, 0.7132], ["H", "4a", 0.2473, 0.4906, 0.5522], ["H", "4a", 0.28, 0.2561, 0.2258], ["H", "4a", 0.36, 0.1968, 0.6602], ["H", "4a", 0.3748, 0.1326, 0.3196], ["H", "4a", 0.3866, 0.44, 0.0513], ["H", "4a", 0.4148, 0.0949, 0.0393], ["H", "4a", 0.4883, 0.3156, 0.5063], ["O", "4a", 0.1546, 0.2503, 0.9572], ["N", "4a", 0.1933, 0.0591, 0.3886], ["N", "4a", 0.2777, 0.0319, 0.4393]], "relaxed_in": "r²SCAN+rVV10", "starting_structure": "a measured one from the Crystallography Open Database"}, "ground_state": {"method": "r²SCAN+rVV10", "program": "dft", "energy_above_hull_meV_per_atom": 262, "magnetic_order": "none"}, "notes_on_the_results": {"notes": ["Without the coupling, neither edge is a threefold level that lies clear of the other bands, so no split-off energy is given.", "Spins at the valence edge: the band's two branches lie within 1 meV of each other. Near the zone-boundary point k = (0.5, 0.5, −0.5) they have no splitting that is linear in k, or one with a coefficient under 0.05 eV Å.", "Spins at the conduction edge: the band's two branches lie within 1 meV of each other. Near Γ they have no splitting that is linear in k, or one with a coefficient under 0.05 eV Å."]}, "run_times": {"this_property": ["r²SCAN single point, 2 runs (48 atoms): 6 s (30 k-points) and 15 s (120 k-points) on 16 vCPUs (AMD EPYC).", "r²SCAN single point with band energies, 2 runs (48 atoms, 30 k-points): 20 s (bands at 55 k-points) and 22 s (bands at 64 k-points) on 16 vCPUs (AMD EPYC).", "r²SCAN+SOC single point with band energies (48 atoms, 30 k-points, with a search for the band edges over many further k-points): 57 s on 16 vCPUs (AMD EPYC).", "Together these used 32 vCPU-minutes."]}}